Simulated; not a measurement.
{"formula": "Cu4Zn5", "space_group": "I4/mmm", "property": "plasma frequency and Fermi velocity", "method": {"name": "r²SCAN", "program": "The DFT code and BoltzTraP2 26.3.1", "known_error": "In our tests on 28 metals, its plasma frequencies missed the measured ones by 13% in the median and were mostly too high, most of all in the magnets Fe and FeSn, at 1.7 and 2.6 times the measured."}, "notes": ["BoltzTraP2 interpolated the bands from 210 irreducible k-points. The sums over the Fermi surface are at 300 K, without spin–orbit coupling. The plasma frequency is Drude's, unscreened. All electrons are taken to have one mean free path λ, which isn't calculated. Correlations that make electrons heavier are left out."], "values": {"plasma_frequency_eV": 8.82, "rms_fermi_velocity_1e5_m_per_s": 12.5, "resistivity_times_mean_free_path_1e-16_ohm_m2": 8.26, "lowest_plasma_frequency_eV": 8.61, "highest_plasma_frequency_eV": 8.92, "resistivity_times_mean_free_path_along_best_axis_1e-16_ohm_m2": 8.16, "resistivity_times_mean_free_path_along_worst_axis_1e-16_ohm_m2": 8.48}, "structure": {"cell": {"a": 7.727, "c": 3.808}, "sites": [["Cu", "8i", 0.3356, 0, 0], ["Zn", "2a", 0, 0, 0], ["Zn", "8h", 0.3305, 0.3305, 0]], "relaxed_in": "r²SCAN", "starting_structure": "a calculated one from the Alexandria database"}, "ground_state": {"method": "r²SCAN", "program": "dft", "energy_above_hull_meV_per_atom": 48, "magnetic_order": "none"}, "notes_on_the_results": {"notes": ["The plasma frequency is 8.92 eV in the ab plane and 8.61 along c, with a root mean square of 8.82. On their own k-mesh, these sums have 0.24 states per eV and atom at the Fermi level.", "The resistivity times λ is 8.16 × 10⁻¹⁶ Ω m² in the ab plane and 8.48 along c, with a harmonic mean of 8.26.", "The remaining notes are on the crystal's structure and ground state.", "Another structure of this formula, one from Alexandria in space group I4/mmm too but with its atoms arranged differently, lies 12 meV per atom below the crystal."]}, "run_times": {"this_property": ["r²SCAN single point with band energies (9 atoms, 375 k-points, bands at 78 k-points): 22 s on 4 vCPUs (Intel Xeon).", "r²SCAN single point with band energies, 2 runs (9 atoms, 375 k-points): 12 s (bands at 210 k-points) and 14 s (bands at 320 k-points) on 16 vCPUs (Intel Xeon).", "BoltzTraP2, band interpolation and Boltzmann transport, 2 runs (9 atoms, 5 bands): 12 s (210 irreducible k-points) and 21 s (78 irreducible k-points) on 4 vCPUs (AMD EPYC).", "Together these used 11 vCPU-minutes."]}}